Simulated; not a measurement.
{"formula": "TiWN2", "space_group": "P4/mmm", "property": "thermal expansion", "method": {"name": "harmonic phonons by finite displacements in r²SCAN", "program": "Our DFT code for the forces and phonopy 4.13 for the interpolation, with our own scripts for the force constants and sums", "known_error": "In our tests of r²SCAN, 11 of 136 crystals with a measured structure had an imaginary mode, and in 7 crystals whose lowest mode was at 20i to 73i cm⁻¹, VASP's lay within 9 cm⁻¹ of it."}, "notes": ["The electrons are smeared by 0.15 eV, which weakens any anomaly that comes from the Fermi surface.", "In a metal an imaginary mode can depend on the functional: in our test on a compound without moments, one of about 70i cm⁻¹ in r²SCAN was a real 75 in PBEsol.", "The k-points can move a metal's low modes far: in our tests a denser mesh raised one by half in one metal, and made a large imaginary one real in another.", "The values leave out spin–orbit coupling."], "caution": "Some of these results are doubtful; see the notes after them.", "values": {"mean_linear_expansion_at_300_K_1e-6_per_K": null}, "structure": {"cell": {"a": 3.027, "c": 4.275}, "sites": [["Ti", "1a", 0, 0, 0], ["W", "1d", 0.5, 0.5, 0.5], ["N", "1b", 0, 0, 0.5], ["N", "1c", 0.5, 0.5, 0]], "relaxed_in": "r²SCAN", "starting_structure": "an ordered model of a disordered alloy, made by putting other elements into a structure from the Materials Project or the Crystallography Open Database and relaxing it with the learned potential PET-OMat"}, "ground_state": {"method": "r²SCAN", "program": "our DFT code", "energy_above_hull_meV_per_atom": 317, "magnetic_order": "none"}, "notes_on_the_results": {"notes": ["No expansion was calculated, since the quasi-harmonic approximation needs every phonon to be real.", "The imaginary modes weren't calculated again with more k-points, although too few can make one where the bands are steep.", "There are imaginary modes at 8 of the 10 wavevectors that were calculated. The lowest calculated mode is 320i cm⁻¹ at M. It has 68% of its kinetic energy on W and 27% on N, and moves the atoms mostly perpendicular to c. N moves furthest. So the crystal, as calculated, would distort at 0 K."]}, "run_times": {"this_property": ["Our DFT code, r²SCAN single point (4 atoms, 4,000 k-points): 11 s on 4 vCPUs (AMD EPYC).", "Our DFT code, r²SCAN single point, 30 runs: from 13 s (4 atoms, 4,000 k-points) to 83 s (16 atoms, 1,000 k-points) on 16 vCPUs (AMD EPYC), summing to 20 min.", "phonopy, phonon spectrum and thermal properties from given force constants (4 atoms): 2 s on 4 vCPUs (AMD EPYC).", "phonopy, phonon density of states from given force constants (4 atoms): 2 s on 4 vCPUs (AMD EPYC).", "Together these used 5.2 vCPU-hours."]}}